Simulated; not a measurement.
{"material": "Ru(0001) on TaSi₂(10−11) (C40 structure)", "family": "metal films on ceramics with which they would react", "design": {"metal": "Ru(0001)", "substrate": "TaSi2(10-11)"}, "interface": "Ru(0001) on TaSi₂(10−11) (C40 structure)", "metal_structure": "hcp", "model": "A clean film on a clean face, at 0 K. It is strained to a common cell with at least six of its atoms to a layer, and never to a smaller one or a multiple of that, even where the two lattices match, so it usually meets the face at many different sites. The work of adhesion is the work to part them, or twice the metal's surface energy if that is less. The contact angle follows from it by the Young–Dupré equation.", "method": "r²SCAN+rVV10 with PAW at 450 eV, in the DFT code. The learned potential PET-MAD searched for the face's reconstruction and the film's placing, and DFT relaxed the lowest that it found, with the ceramic's lower half held and the film's outer layers rigid. There is no dipole correction. Each material's crystal and surface energy, and an insulator's band edges, were calculated once beforehand, and aren't among this design's timed runs.", "check_against_measurements": {"summary": "This method failed its check. On 45 pairs that would react, changes in the work of adhesion were 1.3 J/m² from those of liquid drops, mostly read at second hand, where 0.45 was allowed and predicting none gives 0.94. Under half of the large changes had the right sign. The drops' works were divided by 0.78, for temperature. A real drop lies on the products of its reaction, while this film lies on the unreacted crystal. The angle was not scored, and the height and any barrier are unchecked.", "properties": {}}, "work_of_adhesion_J_per_m2": 4.59, "work_to_part_J_per_m2": 4.59, "work_to_part_before_sides_relax_J_per_m2": 5.01, "work_to_part_by_PET_MAD_J_per_m2": 3.82, "given_back_as_sides_relax_J_per_m2": {"film": 0.24, "ceramic": 0.18}, "contact_angle_degrees": 65, "metal_surface_energy_J_per_m2": 3.24, "ceramic_surface_energy_mean_of_both_faces_J_per_m2": 2.44, "first_layer_above_highest_ceramic_atom_angstrom": 1.72, "first_layer_to_nearest_ceramic_atom": {"Ru–Si": {"least_angstrom": 2.25, "mean_angstrom": 2.57, "film_atoms": 12, "film_atoms_near_the_least": 9, "near_means_within_angstrom": 0.35}, "Ru–Ta": {"least_angstrom": 2.55, "mean_angstrom": 2.92, "film_atoms": 12, "film_atoms_near_the_least": 5, "near_means_within_angstrom": 0.35}}, "in_the_top_angstrom_of_a_cell_of_the_bare_face": "2 Si and 1 Ta", "area_angstrom2": 73.9, "film_principal_strains": [0.0034, -0.0253], "angle_as_laid_between_film_shortest_in_plane_bond_and_face_shortest_repeat_degrees": 14.0, "k_mesh": [3, 3, 1], "crystals": ["TaSi₂ is indexed in P6422, with a = 4.767 Å, c = 6.556 Å, as DFT relaxed it. It started from the Crystallography Open Database's entry 1532207, which PET-MAD relaxed first."], "structure_relaxed_by_PET_MAD": {"cell_angstrom": [[-6.704, -4.556, 0.0], [2.803, -9.112, 0.0], [0.0, 0.0, 28.908]], "elements": ["Si", "Si", "Si", "Si", "Si", "Si", "Si", "Si", "Ta", "Ta", "Ta", "Ta", "Ta", "Ta", "Si", "Si", "Si", "Si", "Si", "Si", "Si", "Si", "Si", "Si", "Si", "Si", "Ta", "Ta", "Ta", "Ta", "Ta", "Ta", "Si", "Si", "Si", "Si", "Si", "Si", "Si", "Si", "Si", "Si", "Si", "Si", "Ta", "Ta", "Ta", "Ta", "Ta", "Ta", "Si", "Si", "Si", "Si", "Ru", "Ru", "Ru", "Ru", "Ru", "Ru", "Ru", "Ru", "Ru", "Ru", "Ru", "Ru", "Ru", "Ru", "Ru", "Ru", "Ru", "Ru", "Ru", "Ru", "Ru", "Ru", "Ru", "Ru", "Ru", "Ru", "Ru", "Ru", "Ru", "Ru", "Ru", "Ru", "Ru", "Ru", "Ru", "Ru", "Ru", "Ru", "Ru", "Ru", "Ru", "Ru", "Ru", "Ru", "Ru", "Ru", "Ru", "Ru"], "positions_angstrom": [[0.242, -3.622, 5.619], [1.643, -8.178, 5.619], [-1.694, -4.965, 5.5], [-0.292, -9.521, 5.5], [-5.029, -3.959, 6.242], [-3.627, -8.515, 6.242], [-2.463, -2.119, 6.922], [-1.061, -6.675, 6.922], [-0.082, -1.247, 6.799], [1.32, -5.803, 6.799], [-2.145, -10.603, 7.307], [-3.546, -6.047, 7.307], [-1.096, -4.055, 8.021], [0.306, -8.611, 8.021], [-3.916, -12.428, 7.916], [-5.317, -7.872, 7.916], [-3.64, -3.614, 8.404], [-2.238, -8.169, 8.404], [-3.984, -9.892, 9.058], [-5.385, -5.336, 9.058], [-1.108, -1.497, 9.158], [0.293, -6.053, 9.158], [-0.751, -10.197, 9.733], [-2.153, -5.642, 9.733], [0.304, -3.706, 10.234], [1.706, -8.262, 10.234], [-2.53, -11.999, 10.262], [-3.931, -7.443, 10.262], [-2.182, -3.162, 10.851], [-0.772, -7.713, 10.858], [0.284, -1.149, 11.436], [1.692, -5.705, 11.442], [-2.503, -9.548, 11.483], [-3.91, -5.002, 11.471], [0.565, -9.775, 11.988], [-0.818, -5.216, 11.992], [-1.16, -11.526, 12.554], [-2.566, -6.969, 12.551], [-3.636, -12.267, 12.581], [-5.038, -7.71, 12.578], [-0.821, -2.758, 13.179], [0.613, -7.287, 13.236], [-3.581, -9.898, 13.75], [-4.991, -5.317, 13.754], [-2.585, -4.527, 13.833], [-1.173, -9.099, 13.874], [2.007, -9.352, 14.327], [0.665, -4.761, 14.365], [-2.217, -11.98, 14.823], [-3.611, -7.439, 14.846], [-2.583, -2.072, 15.003], [-1.16, -6.493, 14.86], [0.465, -2.266, 15.147], [1.992, -6.938, 15.26], [-5.072, -18.427, 16.65], [-5.16, -15.712, 16.961], [-5.411, -13.096, 16.998], [-2.772, -19.522, 17.098], [-2.813, -16.987, 17.047], [-2.981, -14.184, 16.894], [-3.158, -11.549, 17.152], [-0.499, -18.092, 17.054], [-0.617, -15.304, 17.048], [-0.679, -12.743, 16.917], [-7.641, -14.628, 16.932], [-5.022, -21.174, 16.966], [-4.302, -19.721, 19.096], [-4.4, -17.081, 19.094], [-4.501, -14.374, 19.076], [-4.707, -11.763, 19.164], [-2.001, -18.212, 19.17], [-2.158, -15.516, 19.102], [-2.257, -12.891, 19.116], [-2.393, -10.207, 19.162], [0.211, -16.677, 19.098], [-6.594, -18.552, 19.171], [-6.746, -15.918, 19.062], [-6.909, -13.274, 19.121], [-5.084, -18.437, 21.28], [-5.226, -15.78, 21.28], [-5.368, -13.122, 21.28], [-2.707, -19.576, 21.28], [-2.849, -16.919, 21.28], [-2.992, -14.261, 21.28], [-3.134, -11.604, 21.28], [-0.473, -18.058, 21.28], [-0.615, -15.4, 21.28], [-0.757, -12.743, 21.28], [-7.603, -14.641, 21.28], [-4.942, -21.095, 21.28], [-4.244, -19.703, 23.408], [-4.386, -17.045, 23.408], [-4.529, -14.388, 23.408], [-4.671, -11.73, 23.408], [-2.01, -18.184, 23.408], [-2.152, -15.527, 23.408], [-2.294, -12.869, 23.408], [-2.436, -10.212, 23.408], [0.225, -16.666, 23.408], [-6.621, -18.564, 23.408], [-6.763, -15.906, 23.408], [-6.905, -13.249, 23.408]]}, "structure_relaxed_by_DFT": {"cell_angstrom": [[-6.704, -4.556, 0.0], [2.803, -9.112, 0.0], [0.0, 0.0, 28.908]], "elements": ["Si", "Si", "Si", "Si", "Si", "Si", "Si", "Si", "Ta", "Ta", "Ta", "Ta", "Ta", "Ta", "Si", "Si", "Si", "Si", "Si", "Si", "Si", "Si", "Si", "Si", "Si", "Si", "Ta", "Ta", "Ta", "Ta", "Ta", "Ta", "Si", "Si", "Si", "Si", "Si", "Si", "Si", "Si", "Si", "Si", "Si", "Si", "Ta", "Ta", "Ta", "Ta", "Ta", "Ta", "Si", "Si", "Si", "Si", "Ru", "Ru", "Ru", "Ru", "Ru", "Ru", "Ru", "Ru", "Ru", "Ru", "Ru", "Ru", "Ru", "Ru", "Ru", "Ru", "Ru", "Ru", "Ru", "Ru", "Ru", "Ru", "Ru", "Ru", "Ru", "Ru", "Ru", "Ru", "Ru", "Ru", "Ru", "Ru", "Ru", "Ru", "Ru", "Ru", "Ru", "Ru", "Ru", "Ru", "Ru", "Ru", "Ru", "Ru", "Ru", "Ru", "Ru", "Ru"], "positions_angstrom": [[0.242, -3.622, 5.619], [1.643, -8.178, 5.619], [-1.694, -4.965, 5.5], [-0.292, -9.521, 5.5], [-5.029, -3.959, 6.242], [-3.627, -8.515, 6.242], [-2.463, -2.119, 6.922], [-1.061, -6.675, 6.922], [-0.082, -1.247, 6.799], [1.32, -5.803, 6.799], [-2.145, -10.603, 7.307], [-3.546, -6.047, 7.307], [-1.096, -4.055, 8.021], [0.306, -8.611, 8.021], [-3.916, -12.428, 7.916], [-5.317, -7.872, 7.916], [-3.64, -3.614, 8.404], [-2.238, -8.169, 8.404], [-3.984, -9.892, 9.058], [-5.385, -5.336, 9.058], [-1.108, -1.497, 9.158], [0.293, -6.053, 9.158], [-0.751, -10.197, 9.733], [-2.153, -5.642, 9.733], [0.304, -3.706, 10.234], [1.706, -8.262, 10.234], [-2.53, -11.999, 10.262], [-3.931, -7.443, 10.262], [-2.178, -3.159, 10.856], [-0.769, -7.71, 10.874], [0.294, -1.164, 11.455], [1.694, -5.717, 11.465], [-2.501, -9.544, 11.488], [-3.905, -4.998, 11.472], [0.577, -9.774, 11.997], [-0.817, -5.21, 11.993], [-1.166, -11.5, 12.549], [-2.569, -6.947, 12.567], [-3.617, -12.285, 12.601], [-5.022, -7.738, 12.601], [-0.792, -2.755, 13.232], [0.625, -7.28, 13.278], [-3.556, -9.922, 13.777], [-4.964, -5.346, 13.763], [-2.57, -4.509, 13.863], [-1.152, -9.066, 13.872], [2.038, -9.354, 14.368], [0.7, -4.757, 14.426], [-2.182, -12.003, 14.826], [-3.585, -7.474, 14.846], [-2.559, -2.054, 15.002], [-1.174, -6.454, 14.916], [0.522, -2.248, 15.192], [2.035, -6.947, 15.28], [-5.035, -18.423, 16.805], [-5.128, -15.7, 16.983], [-5.347, -13.096, 17.035], [-2.714, -19.518, 17.11], [-2.772, -16.979, 17.078], [-2.942, -14.179, 16.912], [-3.11, -11.558, 17.17], [-0.454, -18.085, 17.05], [-0.572, -15.296, 17.039], [-0.649, -12.735, 16.914], [-7.613, -14.632, 16.944], [-4.96, -21.174, 16.991], [-4.247, -19.721, 19.133], [-4.358, -17.069, 19.126], [-4.464, -14.384, 19.126], [-4.658, -11.75, 19.205], [-1.954, -18.202, 19.183], [-2.104, -15.51, 19.13], [-2.228, -12.888, 19.162], [-2.372, -10.212, 19.187], [0.254, -16.675, 19.126], [-6.568, -18.547, 19.181], [-6.711, -15.915, 19.12], [-6.872, -13.27, 19.145], [-5.046, -18.436, 21.266], [-5.188, -15.778, 21.266], [-5.33, -13.12, 21.266], [-2.669, -19.575, 21.266], [-2.811, -16.917, 21.266], [-2.953, -14.26, 21.266], [-3.095, -11.602, 21.266], [-0.434, -18.056, 21.266], [-0.576, -15.398, 21.266], [-0.718, -12.741, 21.266], [-7.564, -14.639, 21.266], [-4.903, -21.093, 21.266], [-4.206, -19.701, 23.394], [-4.348, -17.044, 23.394], [-4.49, -14.386, 23.394], [-4.632, -11.728, 23.394], [-1.971, -18.183, 23.394], [-2.113, -15.525, 23.394], [-2.256, -12.867, 23.394], [-2.398, -10.21, 23.394], [0.263, -16.664, 23.394], [-6.583, -18.562, 23.394], [-6.725, -15.905, 23.394], [-6.867, -13.247, 23.394]]}, "notes_on_the_results": {"warnings": ["By PET-MAD's energies of known phases, these two would react, by 0.34 eV an atom. This is their contact before any new phase has grown."]}, "run_times": ["search of a film's placings with PET-MAD (102 atoms): 55 s on 16 vCPUs (AMD EPYC).", "r²SCAN+rVV10 relaxation of a slab, 5 runs (48 to 102 atoms): 31 to 392 s each on 16 vCPUs (AMD EPYC, Intel Xeon)."]}